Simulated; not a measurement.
{"formula": "C14H11N3O4", "space_group": "P2_1", "property": "Bader charges", "method": {"name": "r²SCAN+rVV10, with Bader's analysis of the density", "program": "our DFT code", "known_error": "In our tests on over 100 crystals, our DFT code's and VASP's mean charges of an element differed by 0.01 e in the median, and by about 0.3 e at most, in perchlorates, where our DFT code's match a calculation with all the electrons."}, "notes": ["Sites are numbered by element in the order of the structure's list, and are given only where an element's atoms differ by 0.05 e or more.", "A Bader charge is not an oxidation state: in a salt it's usually smaller, and in an alloy it also counts how the atoms share the space.", "Our own script averages the atoms' charges, and gives any maximum of the density on a bond between two like atoms of a non-metal or metalloid to those atoms.", "The remaining notes are on the crystal's structure and ground state.", "In a crystal of molecules, the gap in r²SCAN+rVV10 was typically 35 to 45% narrower than by G₀W₀ in our tests."], "values": {"mean_charges_e": {"C": 0.28, "H": 0.19, "O": -0.89, "N": -0.8}, "charges_of_unlike_sites_e": {"C1": 0.0, "C2": 0.01, "C3": 0.39, "C4": -0.02, "C5": 1.18, "C6": -0.01, "C7": -0.03, "C8": 0.02, "C9": -0.04, "C10": 0.4, "C11": 0.22, "C12": 0.0, "C13": -0.01, "C14": 1.75, "H1": 0.08, "H2": 0.12, "H3": 0.16, "H4": 0.08, "H5": 0.57, "H6": 0.08, "H7": 0.09, "H8": 0.09, "H9": 0.13, "H10": 0.59, "H11": 0.07, "O1": -1.26, "O2": -0.5, "O3": -0.5, "O4": -1.29, "N1": -1.37, "N2": -1.37, "N3": 0.35}, "mean_basin_volumes_Å3": {"C": 9.9, "H": 5.4, "O": 17.1, "N": 11.7}}, "structure": {"cell": {"a": 4.883, "b": 10.629, "c": 11.653, "beta": 88.92}, "sites": [["C", "2a", 0.0267, 0, 0.4186], ["C", "2a", 0.0258, 0.7704, 0.302], ["C", "2a", 0.0574, 0.1893, 0.1436], ["C", "2a", 0.093, 0.3404, 0.2912], ["C", "2a", 0.094, 0.5872, 1.0061], ["C", "2a", 0.1562, 0.3646, 0.7287], ["C", "2a", 0.1559, 0.4786, 0.6693], ["C", "2a", 0.1898, 0.2304, 0.2411], ["C", "2a", 0.128, 0.9072, 0.7544], ["C", "2a", 0.163, 0.7562, 0.9026], ["C", "2a", 0.2041, 0.7933, 0.3909], ["C", "2a", 0.2104, 0.9072, 0.4495], ["C", "2a", 0.2595, 0.8667, 0.8523], ["C", "2a", 0.3503, 0.3441, 0.8262], ["H", "2a", 0.0335, 0.0902, 0.4615], ["H", "2a", 0.0282, 0.6816, 0.257], ["H", "2a", 0.1124, 0.5169, 0.0721], ["H", "2a", 0.1913, 0.3757, 0.3672], ["H", "2a", 0.2386, 0.0148, 0.089], ["H", "2a", 0.1999, 0.9922, 0.7122], ["H", "2a", 0.2989, 0.5509, 0.6943], ["H", "2a", 0.3585, 0.1787, 0.2769], ["H", "2a", 0.3566, 0.9227, 0.5166], ["H", "2a", 0.4191, 0.7127, 0.0527], ["H", "2a", 0.4299, 0.9179, 0.8876], ["O", "2a", 0.3539, 0.2345, 0.8685], ["O", "2a", 0.4005, 0.5971, 0.3678], ["O", "2a", 0.4638, 0.213, 0.4915], ["O", "2a", 0.4901, 0.4361, 0.8583], ["N", "2a", 0.0928, 0.0838, 0.0757], ["N", "2a", 0.2502, 0.6886, 0.9963], ["N", "2a", 0.3936, 0.6946, 0.4243]], "relaxed_in": "r²SCAN+rVV10", "starting_structure": "a measured one from the Crystallography Open Database"}, "ground_state": {"method": "r²SCAN+rVV10", "program": "our DFT code", "energy_above_hull_meV_per_atom": 298, "magnetic_order": "none"}, "notes_on_the_results": {"notes": ["The remaining notes are on the crystal's structure and ground state.", "Its volume ends 8% smaller and its cell's c ends 7% shorter than in the measured structure from which it began. The calculation leaves out thermal and zero-point expansion."]}, "run_times": {"this_property": ["Our DFT code, r²SCAN+rVV10 single point with Bader charges (64 atoms, 72 k-points): 77 s on 16 vCPUs (Intel Xeon)."]}}